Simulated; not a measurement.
{"formula": "CaAg2ZnF8", "space_group": "P-1", "property": "band gap", "method": {"name": "HSE06, without phonons or spin–orbit coupling", "program": "dft", "known_error": "We have no test on such magnets, and in our tests on 44 magnetic insulators of 3d metals HSE06 missed the measured gap by 0.7 eV on average."}, "notes": ["Whether the gap is direct is judged in the zone of the magnetic cell, which is twice as large as the crystal's primitive cell and folds its bands.", "The remaining notes are on the crystal's structure and ground state.", "r²SCAN can choose the wrong magnetic order, or give one to a crystal that really has none."], "structure": {"cell": {"a": 4.953, "b": 4.991, "c": 6.961, "alpha": 85.97, "beta": 86.69, "gamma": 87.41}, "sites": [["Ag", "2i", 0.4889, 0.4889, 0.2632], ["Ca", "1a", 0, 0, 0], ["Zn", "1b", 0, 0, 0.5], ["F", "2i", 0.1821, 0.8012, 0.732], ["F", "2i", 0.1847, 0.8038, 0.2732], ["F", "2i", 0.2843, 0.267, 0.4855], ["F", "2i", 0.3189, 0.2993, 0.9709]], "relaxed_in": "r²SCAN", "starting_structure": "a calculated one from the Alexandria database"}, "values": {"band_gap_eV": 2.86, "gap_type": "indirect", "least_direct_gap_eV": 2.9, "sizes_of_the_largest_moments_within_atomic_spheres_μB": {"Ag": 0.63}}, "ground_state": {"method": "r²SCAN", "program": "dft", "energy_above_hull_meV_per_atom": 57, "band_gap_eV": 1.07, "magnetic_order": "antiferromagnetic"}, "run_times": {"this_property": ["HSE06 single point with band energies (24 atoms, 30 k-points, bands at 9 k-points, spin-polarised): 98 s on 16 vCPUs (AMD EPYC)."]}}